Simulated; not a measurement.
{"formula": "Ba2Ca(HPO4)2(H2PO4)2", "space_group": "P2_1/c", "property": "Bader charges", "method": {"name": "r²SCAN, with Bader's analysis of the density", "program": "our DFT code", "known_error": "In our tests on over 100 crystals, our DFT code's and VASP's mean charges of an element differed by 0.01 e in the median, and by about 0.3 e at most, in perchlorates, where our DFT code's match a calculation with all the electrons."}, "notes": ["Sites are numbered by element in the order of the structure's list, and are given only where an element's atoms differ by 0.05 e or more.", "A Bader charge is not an oxidation state: in a salt it's usually smaller, and in an alloy it also counts how the atoms share the space.", "Our own script averages the atoms' charges, and gives any maximum of the density on a bond between two like atoms of a non-metal or metalloid to those atoms.", "The remaining notes are on the crystal's structure and ground state.", "The gap in r²SCAN is typically 20 to 30% too narrow, by our tests."], "values": {"mean_charges_e": {"Ba": 1.72, "Ca": 1.67, "H": 0.66, "P": 3.87, "O": -1.54}, "charges_of_unlike_sites_e": {"O1": -1.57, "O2": -1.56, "O3": -1.58, "O4": -1.49, "O5": -1.56, "O6": -1.56, "O7": -1.48, "O8": -1.48}, "mean_basin_volumes_Å3": {"Ba": 24.4, "Ca": 12.0, "H": 1.3, "P": 2.8, "O": 16.3}}, "structure": {"cell": {"a": 5.496, "b": 10.204, "c": 12.369, "beta": 100.5}, "sites": [["Ba", "4e", 0.1383, 0.1552, 0.3227], ["Ca", "2a", 0, 0, 0], ["H", "4e", 0.2964, 0.5344, 0.0645], ["H", "4e", 0.3847, 0.6737, 0.757], ["H", "4e", 0.4367, 0.1844, 0.063], ["P", "4e", 0.2361, 0.6943, 0.9457], ["P", "4e", 0.414, 0.0071, 0.7984], ["O", "4e", 0.0749, 0.7278, 0.5087], ["O", "4e", 0.1613, 0.6941, 0.822], ["O", "4e", 0.1812, 0.0078, 0.8476], ["O", "4e", 0.2425, 0.5458, 0.9818], ["O", "4e", 0.3614, 0.0562, 0.1279], ["O", "4e", 0.374, 0.5604, 0.1861], ["O", "4e", 0.4732, 0.1578, 0.782], ["O", "4e", 0.4828, 0.2378, 0.5209]], "relaxed_in": "r²SCAN", "starting_structure": "a measured one from the Crystallography Open Database"}, "ground_state": {"method": "r²SCAN", "program": "our DFT code", "energy_above_hull_meV_per_atom": 0, "magnetic_order": "none"}, "run_times": {"this_property": ["Our DFT code, r²SCAN single point with Bader charges (58 atoms, 72 k-points): 46 s on 16 vCPUs (AMD EPYC)."]}}